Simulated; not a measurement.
{"formula": "K4U3MoO12", "space_group": "I4/mmm", "property": "effective masses", "method": {"name": "r²SCAN+U without spin–orbit coupling or phonons, as the bare bands' conductivity masses, averaged over each edge's carriers at 300 K", "program": "The DFT code and BoltzTraP2 26.3.1"}, "notes": ["A carrier's mass is the harmonic mean over directions.", "The distance to the next band is the least at one k-point, among the states within 0.1 eV of the edge.", "A density-of-states mass is that of one band with both spins which would hold as many carriers.", "The moments are held in their order, which a real crystal may have lost at 300 K. Another order, even of nearly the same energy, can halve or double a heavy mass.", "Values are capped at 50 mₑ. A heavier mass is only rough, and the interpolation's noise can make it far too light.", "The calculated cell is nearly 4 copies of a smaller one. That folds the bands, so the next band can be the same one, brought from another wavevector.", "These masses can depend strongly on the U, and with the same U two codes differed by a quarter in one of our tests. Real carriers in such a crystal may hop as small polarons, which are left out.", "In reality an actinide's 5f bands are much changed by spin–orbit coupling and by correlation, which are left out, so the figures for any edge that is made of them are only a rough guide.", "The remaining notes are on the crystal's structure and ground state.", "The ground state's moments on uranium are the spins alone, without the orbital moments that spin–orbit coupling brings. The real moments on uranium, and their order, may be quite different, or they may vanish.", "The gap in r²SCAN+U may be too narrow, but a U on Mo or W can also open a gap in a crystal that is really a metal.", "r²SCAN+U can choose the wrong magnetic order, or give one to a crystal that really has none.", "With a U, an order of the d orbitals can distort a crystal far more than it really does."], "caution": "Some of these results are doubtful; see the notes after them.", "structure": {"cell": {"a": 8.465, "c": 8.477}, "sites": [["K", "8f", 0.25, 0.25, 0.25], ["U", "2a", 0, 0, 0], ["U", "4c", 0, 0.5, 0], ["Mo", "2b", 0, 0, 0.5], ["O", "4d", 0, 0.5, 0.25], ["O", "4e", 0, 0, 0.2445], ["O", "8i", 0.2568, 0, 0], ["O", "8j", 0.2421, 0.5, 0]], "relaxed_in": "r²SCAN+U (U = 1 eV on uranium and 2.7 eV on Mo)", "starting_structure": "a calculated one from the Alexandria database"}, "values": {"electron_mass_mₑ": "over 50", "electron_masses_by_direction_mₑ": {"in the ab plane": "over 50", "along c": 46}, "electron_density_of_states_mass_mₑ": 19, "effective_density_of_conduction_states_at_300_K_per_cm3": 2e+21, "distance_to_the_next_conduction_band_of_its_spin_eV": 0.0, "distance_to_the_conduction_bottom_of_the_other_spin_eV": 0.02, "hole_mass_mₑ": 42, "hole_masses_by_direction_mₑ": {"in the ab plane": 45, "along c": 37}, "hole_density_of_states_mass_mₑ": 18, "effective_density_of_valence_states_at_300_K_per_cm3": 1.9e+21, "distance_to_the_next_valence_band_of_its_spin_eV": 0.0, "distance_to_the_valence_top_of_the_other_spin_eV": 1.27}, "ground_state": {"method": "r²SCAN+U", "program": "dft", "energy_above_hull_meV_per_atom": 76, "magnetic_order": "ferromagnetic", "kind_of_order_is_decided_in_this_method": false}, "notes_on_the_results": {"notes": ["Electrons: 140 mₑ in the ab plane and 46.2 along c, with a harmonic mean of 83. Their density-of-states mass, that of one band with both spins which would hold as many carriers as all their valleys do, is 18.8 mₑ. At the edge's own wavevector, the next band of its spin lies 0.05 eV higher. Among the states within 0.1 eV of the edge, that vertical distance falls to zero. The other spin's edge lies about 0.02 eV higher.", "The remaining notes are on the crystal's structure and ground state.", "The crystal's relaxation began in space group Im-3m with 20 atoms in the primitive cell, and didn't keep that symmetry.", "The magnetic order is undecided, since the lowest states are too close to rank with confidence."], "on_the_method": {"known_error": "We have no test on magnets or on bands as narrow as its electrons' and holes', whose masses depend strongly on the functional and the U, and whose real carriers often hop as small polarons."}}, "run_times": {"this_property": ["r²SCAN+U single point with band energies, 5 runs (20 atoms, 192 k-points, spin-polarised): from 32 s (bands at 27 k-points) to 2.4 min (bands at 320 k-points) on 16 vCPUs (AMD EPYC), summing to 6.3 min.", "BoltzTraP2, band interpolation and Boltzmann transport (20 atoms, 13 bands, 164 irreducible k-points): 6 s on 4 vCPUs (Intel Xeon).", "Together these used 1.7 vCPU-hours."]}}